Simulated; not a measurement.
{"formula": "SrAl2O4", "space_group": "P6_3", "property": "point defect", "of": {"defect": "Al vacancy", "site": ["Al", "6c", 0.0201, 0.3364, 0.7045]}, "method": {"name": "r²SCAN supercell at one k-point, searched from several starting structures in PBEsol, corrected for its size, and set against HSE06's band edges", "program": "VASP 6.6.1, with our DFT code for the band edges and the permittivity, and pydefect 0.10.1 for the correction"}, "notes": ["Only the nearest neighbours are listed, so longer bonds may be left out.", "The remaining notes are on the crystal's structure and ground state.", "A real form can lie above another if it is made at high pressure or temperature. DFT can also misrank two forms, as r²SCAN puts rutile above anatase, and hcp Co above bcc.", "The gap in r²SCAN is typically 20 to 30% too narrow, by our tests."], "caution": "Some of these results are doubtful; see the notes after them.", "values": {"stable_charges": null, "transition_levels": null, "formation_energy_with_fermi_level_at_valence_band_top_eV": null, "formation_energy_with_fermi_level_in_mid_gap_eV": null}, "structure": {"cell": {"a": 8.905, "c": 8.401}, "sites": [["Sr", "2a", 0, 0, 0], ["Sr", "2b", "1/3", "2/3", 0.0163], ["Sr", "2b", "1/3", "2/3", 0.478], ["Al", "6c", 0.016, 0.3391, 0.3122], ["Al", "6c", 0.0201, 0.3364, 0.7045], ["O", "6c", 0.0935, 0.5514, 0.2397], ["O", "6c", 0.0948, 0.3677, 0.5079], ["O", "6c", 0.1113, 0.231, 0.2202], ["O", "6c", 0.2081, 0.418, 0.8214]], "relaxed_in": "r²SCAN", "starting_structure": "a calculated one from the Materials Project"}, "ground_state": {"method": "r²SCAN", "program": "our DFT code", "energy_above_hull_meV_per_atom": 7, "magnetic_order": "none"}, "notes_on_the_results": {"notes": ["Charges from +3 to −3 were calculated, in a supercell of 126 atoms whose images lie 12.2 Å apart. There, at one mean-value k-point, away from Γ, VASP relaxed 59 defect structures with PBEsol, and then, with r²SCAN, the best at each charge that the defect held. A relaxation stops, often at its first step in the second functional, once it is predicted to gain under 4 meV more in the first or 8 meV in the second, and that gain is counted. One that runs out of steps may have up to 50 meV left. The size correction (after Kumagai and Oba) uses a static permittivity of 10.0 to 10.1 by axis. Of two sites it is on the one that is lowest at a charge of −3, by 0.57 eV in PBEsol. Its other charges were started only there, and on another site its levels may differ.", "The band edges are HSE06's, by our DFT code, 5.8 eV apart. Aligned by the mean electrostatic potential, HSE06's valence-band top lies 0.81 eV below r²SCAN's, and its conduction-band bottom 0.21 eV above r²SCAN's, whose gap is 4.80 eV with the supercell's settings. Unless it is said below, a deep level stays put while those edges move, so its depth changes by that edge's shift.", "The defect's levels aren't settled, since at a charge of −1 a run didn't finish or didn't settle.", "The study goes on without counting those runs of the defect, so none of the numbers below is settled. As the Fermi level rises through the gap, the defect's charge goes from +2 to +1, then 0, then −1, then −3. (+2/+1) lies 0.92 eV above the valence-band top and 4.91 eV below the conduction-band bottom. (+1/0) lies 2.11 eV above the valence-band top and 3.72 eV below the conduction-band bottom. (0/−1) lies 2.16 eV above the valence-band top and 3.67 eV below the conduction-band bottom. (−1/−3) lies 2.60 eV above the valence-band top and 3.23 eV below the conduction-band bottom. It takes more than one electron at once, but there the charge −2 lies 0.09 eV higher, so near that a negative U isn't shown.", "At a charge of −3, one Sr atom nearby moves 1.4 Å towards the site, and then has 5 O at 2.32 to 2.78 Å. At a charge of −1, one Sr atom nearby moves 1.4 Å towards the site, and then has 7 O at 2.42 to 2.80 Å, and two O have formed a bond of 1.49 Å. At a charge of 0, with one unpaired electron and 80% of the atoms' spin on two O, one O atom nearby moves 2.7 Å, into the empty site, and then has 1 O at 1.39 Å, while 3 other O atoms move 1.5 to 2.4 Å. At a charge of +1, one O atom nearby moves 2.1 Å, into the empty site, and then has 2 O at 1.44 to 1.50 Å, while 3 other O atoms move 1.2 to 1.6 Å. At a charge of +2, with one unpaired electron and 87% of the atoms' spin on four O, one O atom nearby moves 2.4 Å, into the empty site, and then has 2 O at 1.38 to 1.42 Å, while 2 other O atoms move 1.4 to 1.7 Å towards the site.", "Formation energy, not settled: 3.74 eV with the Fermi level in mid-gap (2.10 eV at the valence-band top and −5.00 eV at the conduction-band bottom), under the conditions of growth that favour the defect most, with a chemical potential, counted from the element at 0 K, of −6.80 eV for Al, in equilibrium with O₂ gas at 1000 K and 1 bar, solid Sr₃Al₄O₉ (structure by analogy) and solid Sr₂Al₆O₁₁ from the Materials Project. Under the conditions that favour it least, it costs 6.66 eV more. Where the energy is below zero, the defect would form until it had moved the Fermi level.", "At a charge of −1 the defect can capture an electron from the conduction-band bottom, which frees 3.14 eV. Its luminescence isn't settled, since its levels aren't, so these numbers are only for information. The atoms then move, by 10.2 amu^½ Å in mass-weighted distance, and give 3.85 eV to phonons, which is more than that, so it gives off no light. Of that relaxation, 0.26 eV is the correction for the cell's size, mostly for the ions' polarisation beyond it. The motion and its forces are only those within the cell. By the forces that set off that motion, the phonons' mean energy is 50 meV, and so the Huang–Rhys factor is 77. The two states' parabolas cross 0.03 eV up, which is the classical barrier to capture without light. Any error in HSE06's gap passes into these energies. This capture is at the level (−1/−2), 2.69 eV above the valence-band top and 3.14 eV below the conduction-band bottom. That isn't among the levels above, since the state at a charge of −2 misses being stable by 0.09 eV where it comes nearest. In that state, with one unpaired electron and 91% of the atoms' spin on two O, one Sr atom nearby moves 1.4 Å towards the site, and then has 6 O at 2.40 to 2.80 Å.", "At a charge of +1 and −1 at least one starting structure didn't settle, or rearranged the whole cell, and is left out. At a charge of −1 or above, the vacancy's holes can bond the anions around it in many ways. So further starting structures brought those anions together, or moved one towards the empty site. The most promising new structures, if any, were also relaxed in r²SCAN, and count where it finds them clearly lower. A still lower one isn't ruled out.", "The remaining notes are on the crystal's structure and ground state.", "The crystal lies 7 meV per atom above another structure of this formula, a measured one (COD 2002284) in space group P2_1."], "on_the_method": {"known_error": "This sort of defect wasn't checked systematically, but donors' levels deeper than 0.1 eV were 0.4 eV from measured ones on average, and anion vacancies' 0.6 eV; formation energies were 0.5 eV off for Schottky and Frenkel pairs, nearly all in halides, and a like calculation of neutral oxygen vacancies was 0.8 eV off."}}, "run_times": {"this_property": ["Our DFT code, r²SCAN single point (42 atoms, 3×3×3 k-mesh): 24 s on 4 vCPUs (AMD EPYC).", "Our DFT code, HSE06 single point (42 atoms, 3×3×3 k-mesh): 2.6 min on 16 vCPUs (AMD EPYC).", "Our DFT code, r²SCAN single point with band energies (42 atoms, 4×4×4 k-mesh, bands at 4 k-points): 15 s on 16 vCPUs (AMD EPYC).", "Our DFT code, r²SCAN DFPT Γ-point phonons, permittivity and Born charges with their ground state (42 atoms, 3×3×3 k-mesh, further k-points of its own for the field's response): 3.4 min on 16 vCPUs (AMD EPYC).", "pydefect, finite-size charge corrections, 68 runs: 2 to 4 s each on 4 vCPUs, summing to 2.8 min.", "Its runs, timed or not, include those on the perfect crystal, and any on an element, but not those behind its hull of competing phases."]}}